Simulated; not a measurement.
{"formula": "RbAgZrSe3", "space_group": "P2_1/m", "property": "spin–orbit splittings at the band edges", "method": {"name": "r²SCAN with spin–orbit coupling", "program": "dft", "known_error": "In our tests on 11 semiconductors with no atom heavier than tellurium, r²SCAN's split-off energies were typically 5% under the measured ones (in Carrier and Wei, arXiv:cond-mat/0403409), while its gaps are usually too narrow, and its spin splittings have had only one test against measurement (Sakano et al., arXiv:1205.3005)."}, "notes": ["The bands, and so the gap, were made self-consistent with spin–orbit coupling, with no atom moved.", "The crystal has an inversion, which with time reversal keeps every level twofold, so no band's spins are split.", "Coordinates of k are in the reciprocal axes of the conventional cell.", "The remaining notes are on the crystal's structure and ground state.", "r²SCAN+rVV10 puts Cu's and Ag's filled d levels too high, so such a compound's gap is typically 0.6 to 1.1 eV too narrow, and can close."], "structure": {"cell": {"a": 8.643, "b": 3.993, "c": 9.975, "beta": 110.81}, "sites": [["Rb", "2e", 0.2419, 0.25, 0.2737], ["Ag", "2e", 0.0736, 0.25, 0.6037], ["Zr", "2e", 0.6895, 0.25, 0.1585], ["Se", "2e", 0.112, 0.25, 0.8747], ["Se", "2e", 0.5367, 0.25, 0.8646], ["Se", "2e", 0.7386, 0.25, 0.4354]], "relaxed_in": "r²SCAN+rVV10", "starting_structure": "a calculated one, made by putting other elements into a structure from the Materials Project or the Crystallography Open Database and relaxing it with the learned potential PET-OMat"}, "values": {"r²SCAN_gap_without_the_coupling_eV": 0.77, "r²SCAN_gap_with_the_coupling_eV": 0.75, "valence_top_at": "Γ", "conduction_bottom_at": "zone-boundary point k = (0, 0, 0.5)", "valence_spin_splitting_meV": 0, "valence_spin_splitting_coefficient_α_eV_Å": 0, "conduction_spin_splitting_meV": 0, "conduction_spin_splitting_coefficient_α_eV_Å": 0}, "ground_state": {"method": "r²SCAN+rVV10", "program": "dft", "energy_above_hull_meV_per_atom": 0, "magnetic_order": "none"}, "notes_on_the_results": {"notes": ["Without the coupling, neither edge is a threefold level that lies clear of the other bands, so no split-off energy is given."]}, "run_times": {"this_property": ["r²SCAN single point, 2 runs (12 atoms): 6 s (32 k-points) and 15 s (120 k-points) on 4 vCPUs (AMD EPYC).", "r²SCAN single point with band energies (12 atoms, 72 k-points, bands at 142 k-points): 20 s on 16 vCPUs (Intel Xeon).", "r²SCAN single point with band energies (12 atoms, 72 k-points, bands at 30 k-points): 33 s on 4 vCPUs (Intel Xeon).", "r²SCAN+SOC single point with band energies (12 atoms, 48 k-points, with a search for the band edges over many further k-points): 13 s on 16 vCPUs (AMD EPYC).", "Together these used 12 vCPU-minutes."]}}